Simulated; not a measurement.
{"material": "amorphous SiO₂/largely crystalline HfO₂ with an oxide layer of 75% Tl and 25% Al", "family": "dipole layers between amorphous silica and largely crystalline hafnia", "design": {"dopant": "Al", "codopant": "Tl", "share": 75}, "added_cations_1e14_per_cm2": {"Al": 1.81, "Tl": 5.44}, "method": "Learned potentials made this structure. NEP89 quenched the two films, and PET-MAD relaxed them, and then, with every mass set to 25 u, melted the middle of the stack at 5000 K, held it at 3200 K for 4.5 ps, cooled it to 1400 K in 9 ps and then to 100 K, and relaxed it. r²SCAN at 500 eV (PAW, Γ point, dipole correction) then relaxed it for up to 12 steps, towards 0.12 eV/Å. Atoms tagged 0 stayed where the potentials put them, and those tagged 2 moved as one body. The undoped stacks' and crystalline oxides' values were calculated beforehand in the DFT code, with the same PAW files. A threshold shift is the vacuum step of a blank, which is the same stack with a layer of HfO₂, less this stack's.", "check_against_measurements": "This method missed its check: for six elements, differences between mean shifts were 0.32 V off, where 0.25 was allowed and predicting no change gives 0.44. That supports a large change's direction, and not its size. The other quantities are unchecked. Measured with Al alone, in other stacks: +40 mV for each 10¹⁴/cm² (Suarez-Segovia et al., IEEE Electron Device Letters), and +0.12 V for 0.56 nm of its oxide (Zheng et al., IEEE Transactions on Electron Devices, 2022). No measured shift was compared for Tl.", "limits": "There is no silicon channel, gate metal or fixed charge, and the layer was put at the interface by hand. The potentials have no explicit long-range electrostatics. PET-MAD's energies favour large dipoles more than r²SCAN's do, so it probably exaggerates differences between layers. The slab's free faces can set its gap. The melt's height is fixed by an assumed volume for each oxide, which the added thickness mostly repeats.", "note": "This is one small glass. Its step scatters from glass to glass by 0.6 to 1.2 V, depending on the layer, so only the mean of many is a prediction. A state's shares are as the DFT code divides it among the atoms, and another division would give other shares.", "zero_of_the_shifts": "The blank only adds HfO₂ to HfO₂, which should shift nothing, yet its vacuum step lies 0.26 ± 0.05 V from that of the stack with no layer, for an unknown cause. So the zero of these shifts is unsure by about that much, and those from the blank were mostly more negative than the measured ones.", "threshold_shift_of_all_cells_V": {"mean": -1.077, "standard_error": 0.091, "cells": 123, "mean_from_the_stack_with_no_layer": -0.815}, "r2SCAN": {"vacuum_step_hafnia_less_silica_eV": -0.064, "slab_gap_eV": 3.181, "highest_filled_state_shares": {"O": 0.61, "Si": 0.0, "Hf": 0.02, "Tl": 0.36, "Al": 0.01}, "lowest_empty_state_shares": {"O": 0.37, "Si": 0.02, "Hf": 0.04, "Tl": 0.57, "Al": 0.0}, "threshold_shift_V": -1.107, "largest_force_left_eV_per_angstrom": 0.069, "dopants": {"Al": {"effective_coordination_number": 3.95, "oxygen_bond_angstrom": 1.772, "share_of_its_oxygens_on_Si": 0.43, "share_of_its_oxygens_on_Hf": 0.43}, "Tl": {"effective_coordination_number": 3.53, "oxygen_bond_angstrom": 2.669, "share_of_its_oxygens_on_Si": 0.45, "share_of_its_oxygens_on_Hf": 0.5}}, "Si_O_Si_bridges": 46, "oxygens_on_one_Si": 4, "O_O_bonds": 0}, "structure_from_the_learned_potentials": {"cell_angstrom": [10.5, 10.5, 29.0], "elements": "O O O O O Si Si O O O O O O O Si O O Si O O O Si Si Si Si O O Si O O O Si O Si O O O O O O O Si O O O Si O Si O O Si Si O O Si O Si O O Si Si O O O Si O Si O O Si O Si Hf Hf Hf Hf Hf O O O O Hf O O Hf O Hf Hf Hf O O O O Hf O Hf O O O O O O O O O O O O O O O Hf Hf O Hf O Hf O O O Hf O Hf O O O O Hf O Hf O Hf Hf Hf O O O O O O O O O Hf Tl Tl Tl Al O Tl O O Tl Tl O O O Al", "tags": "11101111001111100001111010001011000001101101100001000001001011000110000121212121212221212211122211122221221121121221221211112211111121221221221111111111111111", "positions_angstrom": [[2.902, 8.676, 12.909], [2.476, 7.687, 10.568], [2.073, 4.648, 10.136], [6.349, 4.383, 5.79], [7.076, 8.947, 9.387], [3.464, 7.52, 11.907], [1.577, 3.71, 11.402], [4.987, 7.779, 11.354], [3.03, 7.819, 6.143], [0.044, 4.913, 8.521], [10.288, 0.261, 10.016], [7.833, 3.584, 12.111], [0.625, 10.04, 12.468], [6.033, 5.332, 11.577], [2.14, 10.105, 13.222], [4.617, 9.996, 6.311], [5.6, 1.878, 5.797], [1.66, 4.864, 8.577], [2.139, 3.711, 7.545], [3.482, 6.132, 12.668], [7.588, 7.429, 11.459], [6.279, 3.728, 11.58], [2.476, 8.885, 9.444], [7.954, 4.515, 6.055], [6.175, 6.764, 10.935], [3.749, 8.804, 8.492], [10.024, 2.492, 7.476], [2.183, 3.877, 5.924], [6.273, 3.016, 10.113], [4.959, 3.397, 7.87], [1.582, 2.189, 10.826], [9.22, 3.108, 11.441], [3.728, 3.622, 5.494], [8.817, 10.15, 6.191], [9.662, 0.844, 5.459], [1.021, 2.878, 5.329], [1.15, 9.013, 8.489], [5.116, 3.288, 12.568], [6.294, 6.512, 9.336], [2.187, 6.271, 7.982], [10.488, 4.106, 11.734], [2.859, 1.185, 10.904], [5.723, 0.973, 8.269], [9.536, 8.318, 9.867], [2.549, 10.28, 10.214], [6.803, 7.678, 8.342], [1.872, 5.429, 5.515], [10.202, 9.527, 8.973], [5.679, 7.827, 7.173], [3.028, 0.784, 12.482], [5.149, 3.364, 6.242], [10.038, 2.383, 5.848], [9.385, 9.998, 7.692], [8.171, 4.303, 7.67], [5.798, 0.552, 6.687], [4.016, 1.904, 10.045], [9.48, 3.697, 8.418], [8.848, 3.365, 5.308], [8.527, 9.859, 11.68], [4.233, 8.568, 6.977], [8.13, 8.703, 10.618], [9.089, 3.062, 9.839], [7.244, 10.468, 6.307], [8.555, 5.945, 5.538], [9.135, 7.288, 6.257], [2.39, 3.81, 12.745], [5.241, 2.318, 9.068], [8.223, 7.359, 7.616], [0.26, 7.228, 6.435], [1.817, 6.752, 6.47], [8.934, 8.699, 5.456], [9.938, 0.218, 11.6], [0.943, 1.381, 23.255], [7.724, 6.651, 18.189], [3.537, 3.132, 22.17], [10.418, 8.367, 19.506], [8.786, 6.631, 22.147], [3.805, 3.147, 20.041], [2.421, 4.88, 21.875], [6.329, 6.276, 16.492], [7.666, 4.882, 21.863], [10.47, 1.445, 19.528], [4.908, 3.136, 23.644], [7.35, 10.126, 23.68], [6.202, 1.38, 23.267], [4.32, 4.514, 17.861], [3.538, 6.633, 22.168], [7.757, 2.87, 18.168], [8.784, 10.131, 22.146], [2.094, 3.129, 23.692], [3.845, 1.364, 18.054], [1.06, 6.694, 19.718], [6.588, 1.174, 17.967], [6.203, 4.881, 23.264], [10.152, 3.131, 23.622], [0.947, 4.879, 23.257], [9.083, 8.451, 17.994], [3.421, 6.624, 16.408], [1.406, 8.449, 17.879], [4.947, 1.388, 21.685], [4.948, 8.382, 21.684], [7.351, 6.631, 23.678], [2.093, 6.632, 23.684], [3.759, 10.174, 20.063], [7.667, 8.381, 21.86], [10.194, 1.385, 21.666], [9.108, 3.155, 19.825], [1.102, 3.164, 19.752], [10.195, 8.385, 21.667], [6.596, 8.518, 17.981], [3.893, 8.618, 18.082], [6.204, 8.379, 23.262], [7.813, 10.08, 18.491], [7.351, 3.132, 23.68], [0.946, 8.382, 23.255], [3.818, 6.6, 19.9], [3.536, 10.134, 22.167], [4.907, 10.134, 23.639], [7.72, 3.14, 16.224], [2.092, 10.132, 23.688], [2.561, 10.198, 18.414], [9.024, 6.665, 19.993], [2.628, 3.135, 18.425], [1.389, 1.451, 17.898], [10.153, 6.632, 23.622], [4.907, 6.633, 23.644], [1.663, 4.907, 18.017], [5.23, 8.389, 19.575], [6.313, 6.677, 19.721], [5.399, 4.782, 19.603], [4.487, 4.453, 14.91], [10.45, 4.986, 19.409], [8.784, 3.132, 22.147], [2.61, 6.767, 18.271], [2.419, 1.384, 21.872], [10.195, 4.88, 21.669], [9.155, 1.201, 17.997], [2.422, 8.385, 21.874], [4.945, 4.886, 21.684], [9.066, 10.118, 20.059], [10.151, 10.137, 23.621], [7.666, 1.381, 21.869], [6.322, 2.94, 19.808], [5.208, 1.304, 19.568], [5.222, 8.504, 15.782], [5.706, 2.07, 15.182], [1.254, 7.736, 15.384], [3.931, 4.486, 13.264], [7.047, 4.751, 18.446], [0.003, 6.761, 12.228], [9.394, 5.404, 17.764], [1.065, 10.157, 19.754], [8.441, 5.073, 15.238], [0.124, 1.463, 15.621], [6.347, 10.102, 19.946], [1.917, 10.225, 14.787], [9.579, 1.69, 12.13], [4.748, 5.428, 16.323]]}, "structure_after_r2SCAN": {"cell_angstrom": [10.5, 10.5, 29.0], "elements": "O O O O O Si Si O O O O O O O Si O O Si O O O Si Si Si Si O O Si O O O Si O Si O O O O O O O Si O O O Si O Si O O Si Si O O Si O Si O O Si Si O O O Si O Si O O Si O Si Hf Hf Hf Hf Hf O O O O Hf O O Hf O Hf Hf Hf O O O O Hf O Hf O O O O O O O O O O O O O O O Hf Hf O Hf O Hf O O O Hf O Hf O O O O Hf O Hf O Hf Hf Hf O O O O O O O O O Hf Tl Tl Tl Al O Tl O O Tl Tl O O O Al", "tags": "11101111001111100001111010001011000001101101100001000001001011000110000121212121212221212211122211122221221121121221221211112211111121221221221111111111111111", "positions_angstrom": [[2.909, 8.759, 12.877], [2.451, 7.741, 10.549], [2.068, 4.648, 10.129], [6.349, 4.383, 5.79], [7.075, 8.956, 9.373], [3.42, 7.58, 11.881], [1.523, 3.734, 11.39], [4.961, 7.818, 11.346], [3.03, 7.819, 6.143], [0.044, 4.913, 8.521], [10.279, 0.267, 10.006], [7.78, 3.593, 12.094], [0.643, 10.12, 12.469], [6.02, 5.362, 11.57], [2.163, 10.19, 13.212], [4.617, 9.996, 6.311], [5.6, 1.878, 5.797], [1.66, 4.864, 8.577], [2.139, 3.711, 7.545], [3.402, 6.166, 12.575], [7.558, 7.456, 11.452], [6.235, 3.755, 11.545], [2.472, 8.923, 9.439], [7.954, 4.515, 6.055], [6.142, 6.799, 10.936], [3.749, 8.804, 8.492], [10.024, 2.492, 7.476], [2.183, 3.877, 5.924], [6.273, 3.024, 10.088], [4.959, 3.397, 7.87], [1.543, 2.214, 10.806], [9.168, 3.12, 11.428], [3.728, 3.622, 5.494], [8.817, 10.15, 6.191], [9.662, 0.844, 5.459], [1.021, 2.878, 5.329], [1.15, 9.013, 8.489], [5.006, 3.323, 12.449], [6.278, 6.526, 9.337], [2.187, 6.271, 7.982], [10.434, 4.117, 11.708], [2.838, 1.233, 10.876], [5.723, 0.973, 8.269], [9.527, 8.321, 9.852], [2.551, 10.336, 10.166], [6.803, 7.678, 8.342], [1.872, 5.429, 5.515], [10.202, 9.527, 8.973], [5.679, 7.827, 7.173], [3.047, 0.849, 12.443], [5.149, 3.364, 6.242], [10.038, 2.383, 5.848], [9.385, 9.998, 7.692], [8.171, 4.303, 7.67], [5.798, 0.552, 6.687], [3.983, 1.956, 10.007], [9.48, 3.697, 8.418], [8.848, 3.365, 5.308], [8.542, 9.852, 11.68], [4.233, 8.568, 6.977], [8.132, 8.71, 10.609], [9.06, 3.062, 9.824], [7.244, 10.468, 6.307], [8.555, 5.945, 5.538], [9.135, 7.288, 6.257], [2.306, 3.838, 12.749], [5.235, 2.322, 9.063], [8.223, 7.359, 7.616], [0.26, 7.228, 6.435], [1.817, 6.752, 6.47], [8.934, 8.699, 5.456], [9.937, 0.235, 11.592], [0.852, 1.789, 22.855], [7.632, 7.061, 17.808], [3.446, 3.539, 21.77], [10.338, 8.763, 19.114], [8.694, 7.039, 21.747], [3.722, 3.536, 19.648], [2.33, 5.288, 21.475], [6.254, 6.643, 16.088], [7.575, 5.29, 21.463], [10.396, 1.841, 19.138], [4.817, 3.543, 23.244], [7.259, 10.533, 23.28], [6.111, 1.787, 22.867], [4.197, 4.981, 17.555], [3.447, 7.041, 21.768], [7.669, 3.283, 17.829], [8.692, 10.539, 21.746], [2.003, 3.536, 23.292], [3.754, 1.782, 17.636], [0.986, 7.088, 19.324], [6.496, 1.587, 17.585], [6.112, 5.289, 22.864], [10.061, 3.538, 23.222], [0.856, 5.286, 22.857], [9.003, 8.857, 17.595], [3.334, 6.973, 16.012], [1.31, 8.813, 17.496], [4.856, 1.795, 21.285], [4.857, 8.789, 21.284], [7.26, 7.039, 23.278], [2.002, 7.039, 23.284], [3.666, 10.586, 19.633], [7.576, 8.788, 21.46], [10.103, 1.792, 21.266], [9.028, 3.564, 19.422], [1.022, 3.562, 19.379], [10.104, 8.793, 21.267], [6.503, 8.921, 17.585], [3.797, 8.996, 17.683], [6.113, 8.786, 22.862], [7.714, 10.481, 18.108], [7.26, 3.54, 23.28], [0.855, 8.79, 22.855], [3.743, 7.011, 19.525], [3.445, 10.542, 21.767], [4.816, 10.542, 23.239], [7.686, 3.508, 15.863], [2.001, 10.54, 23.288], [2.477, 10.597, 17.963], [8.944, 7.067, 19.582], [2.527, 3.544, 18.047], [1.285, 1.876, 17.498], [10.062, 7.04, 23.222], [4.816, 7.04, 23.244], [1.549, 5.298, 17.62], [5.137, 8.801, 19.182], [6.236, 7.093, 19.333], [5.321, 5.195, 19.246], [4.471, 4.595, 14.766], [10.363, 5.39, 19.008], [8.693, 3.54, 21.747], [2.55, 7.132, 17.895], [2.328, 1.791, 21.472], [10.104, 5.287, 21.269], [9.07, 1.6, 17.603], [2.331, 8.793, 21.474], [4.854, 5.294, 21.284], [8.987, 10.524, 19.654], [10.06, 10.545, 23.221], [7.575, 1.788, 21.469], [6.239, 3.343, 19.43], [5.103, 1.713, 19.176], [5.088, 8.855, 15.367], [5.682, 2.232, 14.988], [0.912, 8.1, 15.242], [3.858, 4.547, 13.16], [6.945, 5.157, 18.055], [-0.198, 6.706, 12.463], [9.298, 5.802, 17.355], [0.989, 10.558, 19.314], [8.245, 5.443, 14.901], [-0.093, 1.929, 15.355], [6.261, 10.512, 19.554], [1.953, 10.35, 14.776], [9.524, 1.7, 12.101], [4.669, 5.79, 16.0]]}, "run_times": ["melt and quench of 2 cells with the learned potential PET-MAD, 64 runs (158 atoms): 2,006 to 5,754 s each on 4 vCPUs (AMD EPYC, Intel Xeon).", "r²SCAN relaxation, 123 runs (158 atoms): 98 to 1,261 s each on 16 vCPUs (AMD EPYC, Intel Xeon).", "HSE06 single point, 4 runs (158 atoms): 378 to 661 s each on 16 vCPUs (AMD EPYC, Intel Xeon)."]}